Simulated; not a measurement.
{"formula": "BiGaTe", "space_group": "Pm", "property": "infrared spectrum", "method": {"name": "r²SCAN+rVV10, from the harmonic vibrations at Γ and the Born charges, with the response to a field in r²SCAN", "program": "dft", "known_error": "In our tests of r²SCAN on 200 measured infrared and Raman lines of 41 crystals, half of the frequencies were within 1.6% and nine in ten within 7%, soft ones worst, but no intensity was compared with a measurement."}, "notes": ["By symmetry, the optical modes are 10A′ + 5A″, seen in both Raman and infrared spectra.", "Only a few kinds of bond are examined in naming a mode's motion, so it may also stretch others.", "The lines are at their harmonic, transverse frequencies. Stability away from Γ wasn't calculated. Intensities are areas, averaged over directions and for a mole of the formula as it's written. A relative one has the largest as 100. Brackets give the direction of the field that is absorbed. Only the main shares of the kinetic energy are given.", "r²SCAN can greatly overstate the polar distortion of a salt of Pb or Bi, and the frequencies and the static permittivity may then be well off.", "The remaining notes are on the crystal's structure and ground state.", "The ground state's two gaps alone don't show whether spin–orbit coupling has inverted the bands.", "Without spin–orbit coupling, the gap in r²SCAN+rVV10 of a compound of Pb, Bi or Po can be far wider than the real one, as it is in PbTe and Bi₂Te₃.", "With spin–orbit coupling a gap in r²SCAN+rVV10 is usually too narrow, unless the bands are inverted, so it needn't be nearer the real one than the gap without."], "caution": "Some of these results are doubtful; see the notes after them.", "values": {"infrared_active_lines": 15, "strongest_line_cm-1": 176, "its_intensity_km_per_mol": 92.9, "total_intensity_km_per_mol": 290, "highest_polar_longitudinal_frequency_cm-1": 234, "lines": [{"frequency_cm-1": 32, "symmetry": "A′ (⊥ b)", "relative_intensity": 0, "raman_active": true, "kinetic_energy": "Bi 51%, Te 30%, Ga 19%"}, {"frequency_cm-1": 42, "symmetry": "A″ (∥ b)", "relative_intensity": 0, "raman_active": true, "kinetic_energy": "Bi 48%, Te 33%, Ga 18%"}, {"frequency_cm-1": 59, "symmetry": "A″ (∥ b)", "relative_intensity": 0, "raman_active": true, "kinetic_energy": "Te 61%, Ga 39%"}, {"frequency_cm-1": 61, "symmetry": "A′ (⊥ b)", "relative_intensity": 2, "raman_active": true, "kinetic_energy": "Bi 55%, Te 27%, Ga 18%"}, {"frequency_cm-1": 78, "symmetry": "A′ (⊥ b)", "relative_intensity": 2, "raman_active": true, "kinetic_energy": "Te 70%, Ga 18%"}, {"frequency_cm-1": 102, "symmetry": "A′ (⊥ b)", "relative_intensity": 11, "raman_active": true, "kinetic_energy": "Te 54%, Bi 43%"}, {"frequency_cm-1": 115, "symmetry": "A″ (∥ b)", "relative_intensity": 0, "raman_active": true, "kinetic_energy": "Bi 100%"}, {"frequency_cm-1": 122, "symmetry": "A′ (⊥ b)", "relative_intensity": 3, "raman_active": true, "kinetic_energy": "Te 68%, Bi 23%"}, {"frequency_cm-1": 133, "symmetry": "A′ (⊥ b)", "relative_intensity": 0, "raman_active": true, "kinetic_energy": "Bi 98%"}, {"frequency_cm-1": 166, "symmetry": "A″ (∥ b)", "relative_intensity": 59, "raman_active": true, "kinetic_energy": "Ga 64%, Te 36%", "motion": "stretches Ga–Te"}, {"frequency_cm-1": 173, "symmetry": "A″ (∥ b)", "relative_intensity": 80, "raman_active": true, "kinetic_energy": "Ga 62%, Te 38%", "motion": "stretches Ga–Te"}, {"frequency_cm-1": 176, "symmetry": "A′ (⊥ b)", "relative_intensity": 100, "raman_active": true, "kinetic_energy": "Ga 66%, Te 33%", "motion": "stretches Ga–Te"}, {"frequency_cm-1": 193, "symmetry": "A′ (⊥ b)", "relative_intensity": 8, "raman_active": true, "kinetic_energy": "Ga 77%, Te 23%", "motion": "stretches Ga–Te"}, {"frequency_cm-1": 215, "symmetry": "A′ (⊥ b)", "relative_intensity": 24, "raman_active": true, "kinetic_energy": "Ga 75%, Te 17%", "motion": "stretches Ga–Bi and Ga–Te"}, {"frequency_cm-1": 231, "symmetry": "A′ (⊥ b)", "relative_intensity": 22, "raman_active": true, "kinetic_energy": "Ga 81%", "motion": "stretches Ga–Bi and Ga–Te"}]}, "structure": {"cell": {"a": 6.856, "b": 4.163, "c": 7.632, "beta": 106.73}, "sites": [["Bi", "1a", 0, 0, 0], ["Bi", "1b", 0.3189, 0.5, 0.0157], ["Ga", "1a", 0.0438, 0, 0.3646], ["Ga", "1b", 0.5022, 0.5, 0.3856], ["Te", "1a", 0.4261, 0, 0.5795], ["Te", "1b", 0.9066, 0.5, 0.5156]], "relaxed_in": "r²SCAN+rVV10", "starting_structure": "a calculated one from the Alexandria database"}, "ground_state": {"method": "r²SCAN+rVV10", "program": "dft", "energy_above_hull_meV_per_atom": 50, "magnetic_order": "none"}, "notes_on_the_results": {"notes": ["The Born charges, as means over directions and each element's atoms, are 0.02 for Bi, 1.95 for Ga and −1.98 for Te. A line's dipole needn't follow from the mean Born charges, since their principal values run from −0.32 to 0.50 for Bi, from 0.74 to 2.93 for Ga and from −2.49 to −1.30 for Te.", "Spin–orbit coupling more than halves the gap in r²SCAN+rVV10, so these values, which leave it out, may be far off."]}, "run_times": {"this_property": ["r²SCAN+rVV10 finite-difference Γ-point phonons with their ground state (6 atoms, 120 k-points): 68 s on 16 vCPUs (AMD EPYC).", "r²SCAN DFPT permittivity and Born charges with their ground state (6 atoms, 120 k-points, 462-point k-mesh for the density and further k-points of its own for the field's response): 2.9 min on 16 vCPUs (AMD EPYC).", "Together these used 65 vCPU-minutes."]}}